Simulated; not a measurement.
{"material": "amorphous Si₂₄Ge₁₆S₄₄Se₁₆", "nominal_atomic_percent": {"Ge": 16.0, "S": 44.0, "Se": 16.0, "Si": 24.0}, "how_its_cells_were_made": "A learned potential (a NEP) cooled 6 melts of about 100 atoms (starting temperature 1200 K) at 0.7 K/ps, under 0.3 GPa, and another, PET-MAD, annealed them. VASP, in r²SCAN+rVV10 without spin, then relaxed each glass's atoms and volume at 0 K. The melts were cooled under a load, which was chosen to bring six trial glasses near their measured densities. So fast a quench leaves more disorder than a real glass has, and the composition may really crystallise or unmix.", "cell": "Number 2 of 6. One cell's values scatter about the glass's.", "atoms_in_the_cell": {"Ge": 16, "S": 44, "Se": 16, "Si": 24}, "structure": {"method": "A learned potential's quench, last relaxed in r²SCAN+rVV10 by our DFT code.", "cubic_cell_side_angstrom": 13.881, "positions_angstrom": {"Ge": [[3.84, 9.75, 11.81], [2.45, 13.18, 6.63], [4.33, 7.68, 9.02], [5.65, 9.63, 3.41], [8.79, 8.64, 6.54], [5.75, 11.38, 8.33], [7.17, 13.73, 3.31], [12.55, 12.46, 7.21], [6.46, 6.49, 8.15], [4.66, 1.59, 8.16], [8.55, 1.79, 6.62], [5.17, 12.13, 3.08], [3.0, 12.43, 4.25], [11.18, 11.44, 9.44], [2.8, 5.91, 8.0], [0.86, 0.08, 9.66]], "S": [[9.38, 12.9, 9.18], [2.2, 0.43, 3.19], [3.67, 7.32, 11.24], [0.89, 8.74, 6.27], [6.33, 1.88, 2.36], [10.21, 8.61, 3.38], [0.68, 6.19, 12.41], [12.28, 4.71, 10.08], [1.5, 9.69, 12.17], [12.71, 6.58, 4.57], [6.25, 11.86, 10.64], [1.39, 10.95, 3.65], [9.41, 2.1, 0.62], [5.68, 7.09, 5.89], [4.39, 12.55, 0.94], [2.01, 4.5, 9.59], [4.11, 9.94, 5.44], [9.62, 6.97, 10.56], [11.66, 13.35, 0.19], [5.16, 5.4, 0.23], [0.89, 12.03, 7.86], [4.26, 3.87, 4.38], [10.99, 11.84, 3.42], [3.94, 13.14, 8.33], [10.15, 1.61, 3.84], [4.84, 4.56, 7.73], [2.68, 1.51, 0.07], [7.37, 4.14, 5.14], [10.84, 1.82, 11.27], [10.26, 7.87, 0.04], [8.62, 5.02, 13.16], [13.44, 12.67, 11.17], [7.49, 6.96, 2.1], [1.42, 5.22, 6.36], [10.76, 4.55, 2.82], [0.48, 7.55, 9.47], [12.15, 4.31, 13.56], [9.69, 13.5, 6.31], [7.49, 9.09, 8.58], [6.39, 2.44, 12.81], [3.98, 1.92, 10.4], [10.74, 9.29, 8.16], [6.1, 4.85, 10.7], [1.04, 12.2, 0.52]], "Se": [[0.45, 3.76, 2.76], [12.29, 3.48, 6.06], [13.11, 13.7, 4.92], [1.86, 1.71, 6.6], [6.89, 8.26, 12.59], [6.4, 0.79, 5.57], [0.58, 2.53, 11.46], [3.69, 9.96, 9.05], [8.32, 13.5, 12.72], [4.39, 8.82, 1.21], [12.54, 0.87, 8.38], [7.04, 1.53, 9.11], [9.66, 10.37, 11.42], [8.16, 10.57, 1.54], [2.26, 7.37, 3.49], [8.01, 10.72, 5.42]], "Si": [[13.05, 2.88, 1.07], [6.58, 4.55, 12.76], [8.3, 12.23, 10.83], [0.62, 1.6, 13.54], [12.34, 3.31, 11.69], [2.58, 13.58, 1.24], [6.05, 2.69, 4.23], [9.3, 8.88, 9.67], [5.96, 7.35, 0.64], [13.64, 13.38, 13.17], [5.48, 5.01, 5.71], [10.94, 2.51, 2.05], [10.77, 13.62, 4.56], [2.26, 9.33, 4.7], [0.35, 5.6, 10.37], [12.56, 4.54, 4.0], [0.87, 6.91, 5.21], [1.53, 7.81, 11.34], [8.81, 7.05, 12.56], [10.28, 0.77, 13.07], [8.97, 8.41, 1.65], [5.87, 2.7, 10.75], [9.28, 10.53, 3.55], [13.48, 1.58, 6.39]]}}, "density": {"method": "The volume that VASP's r²SCAN+rVV10 gave after the learned potential's quench.", "known_error": "It was about 4% under the measured density in 32 chalcogenide glasses and films.", "g_per_cm3": 2.8}, "thermal_conductivity": {"method": "Calculated by the harmonic theory of Allen and Feldman, in r²SCAN+rVV10 without spin, by our plane-wave PAW DFT code. That relaxed the cell's atoms again at its volume, to 0.003 eV/Å, and found its force constants by perturbation theory, at 300 eV and Γ. They were interpolated to 4×4×4 wavevectors, with the long-ranged forces of the Born charges. A mode's diffusivity sums its couplings to the others by the heat flux, and we gave that sum's delta function a Gaussian's standard deviation of 0.64 meV, which is four spacings of the lower half of the modes. The modes have Bose–Einstein statistics, and the structure is frozen at every temperature. Anharmonicity, the long free paths of sound waves, any electrons' heat and a film's interfaces are left out.", "known_error": "It usually reads low, and it failed its check on changes. For about 35 chalcogenide glasses and films at room temperature, it gave a median of about 0.75 of the measured value, and 0.6 to 1.15 for eight in ten. Most bulk selenides read about 0.7, as did Ge₂Sb₂Te₅, the best-measured film, while one laboratory's films and two Te-rich glasses mostly read high. It followed the changes among bulk Ge–Ga–Se glasses, but among like tellurides it did worse than assuming none. Other temperatures are unchecked, and many such glasses soften or crystallise below 600 K.", "at_300_k_w_per_m_k": 0.211, "along_x_y_and_z_at_300_k_w_per_m_k": [0.168, 0.231, 0.233], "by_temperature_w_per_m_k": {"100 K": 0.169, "150 K": 0.19, "200 K": 0.2, "250 K": 0.207, "300 K": 0.211, "400 K": 0.215, "500 K": 0.218, "600 K": 0.219}}, "dielectric_response": {"method": "Perturbation theory in r²SCAN+rVV10 by our DFT code, on one shifted k-point, with the ions' part from the harmonic modes at Γ. One soft mode can dominate that part in a cell.", "known_error": "These weren't checked against measurements, and defect levels in a quenched cell's gap can inflate them. In 99 chalcogenide cells the electronic constant was a median 6% above that of a method in VASP, and the static one 9%.", "electronic_dielectric_constant": 5.42, "static_dielectric_constant": 9.72, "mean_born_charges_e": {"Ge": 1.94, "S": -1.53, "Se": -1.36, "Si": 2.41}}, "run_times": ["r²SCAN+rVV10 relaxation, perturbation theory with a field and Allen–Feldman sums in our DFT code (100 atoms): 578 s on 16 vCPUs (AMD EPYC)."]}